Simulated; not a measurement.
{"formula": "Sr2Ge", "space_group": "P6_3/mmc", "property": "Bader charges", "method": {"name": "r²SCAN, with Bader's analysis of the density", "program": "our DFT code", "known_error": "In our tests on over 100 crystals, our DFT code's and VASP's mean charges of an element differed by 0.01 e in the median, and by about 0.3 e at most, in perchlorates, where our DFT code's match a calculation with all the electrons."}, "notes": ["A Bader charge is not an oxidation state: in a salt it's usually smaller, and in an alloy it also counts how the atoms share the space.", "Our own script averages the atoms' charges, and gives any maximum of the density on a bond between two like atoms of a non-metal or metalloid to those atoms.", "Electrons between the atoms, as in an electride, count as an atom's unless the density has a maximum there."], "structure": {"cell": {"a": 5.414, "c": 7.599}, "sites": [["Sr", "2a", 0, 0, 0], ["Sr", "2c", "1/3", "2/3", 0.25], ["Ge", "2d", "1/3", "2/3", 0.75]], "relaxed_in": "r²SCAN", "starting_structure": "a calculated one from the Alexandria database"}, "values": {"mean_charges_e": {"Sr": 1.23, "Ge": -2.46}, "mean_basin_volumes_Å3": {"Sr": 22.6, "Ge": 51.3}}, "ground_state": {"method": "r²SCAN", "program": "our DFT code", "energy_above_hull_meV_per_atom": 84, "magnetic_order": "none"}, "notes_on_the_results": {"notes": ["The remaining notes are on the crystal's structure and ground state.", "The crystal lies 84 meV per atom above another structure of this formula, a measured one (COD 1520914) in space group Pnma."]}, "run_times": {"this_property": ["Our DFT code, r²SCAN single point with Bader charges (6 atoms, 567 k-points): 17 s on 4 vCPUs (Intel Xeon)."]}}